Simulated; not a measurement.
{"formula": "C26H22N4O2", "space_group": "P-1", "property": "Bader charges", "method": {"name": "r²SCAN+rVV10, with Bader's analysis of the density", "program": "our DFT code", "known_error": "In our tests on over 100 crystals, our DFT code's and VASP's mean charges of an element differed by 0.01 e in the median, and by about 0.3 e at most, in perchlorates, where our DFT code's match a calculation with all the electrons."}, "notes": ["Sites are numbered by element in the order of the structure's list, and are given only where an element's atoms differ by 0.05 e or more.", "A Bader charge is not an oxidation state: in a salt it's usually smaller, and in an alloy it also counts how the atoms share the space.", "Our own script averages the atoms' charges, and gives any maximum of the density on a bond between two like atoms of a non-metal or metalloid to those atoms.", "The remaining notes are on the crystal's structure and ground state.", "In a crystal of molecules, the gap in r²SCAN+rVV10 was typically 35 to 45% narrower than by G₀W₀ in our tests."], "values": {"mean_charges_e": {"C": 0.19, "H": 0.13, "O": -1.24, "N": -1.31}, "charges_of_unlike_sites_e": {"C1": -0.02, "C2": 0.55, "C3": -0.05, "C4": -0.03, "C5": -0.04, "C6": -0.01, "C7": -0.06, "C8": -0.03, "C9": -0.03, "C10": 0.54, "C11": 0.55, "C12": 0.54, "C13": 0.54, "H1": 0.12, "H2": 0.08, "H3": 0.11, "H4": 0.05, "H5": 0.63, "H6": 0.09, "H7": 0.06, "H8": 0.06, "H9": 0.05, "H10": 0.09, "H11": 0.06}, "mean_basin_volumes_Å3": {"C": 10.4, "H": 5.6, "O": 17.1, "N": 16.1}}, "structure": {"cell": {"a": 7.784, "b": 8.266, "c": 9.043, "alpha": 111.02, "beta": 109.57, "gamma": 95.57}, "sites": [["C", "2i", 0.033, 0.2215, 0.4714], ["C", "2i", 0.0622, 0.3497, 0.0139], ["C", "2i", 0.1181, 0.0976, 0.3895], ["C", "2i", 0.1271, 0.3212, 0.6496], ["C", "2i", 0.1266, 0.6658, 0.0803], ["C", "2i", 0.1518, 0.7598, 0.6273], ["C", "2i", 0.1883, 0.5177, 0.0943], ["C", "2i", 0.2147, 0.8078, 0.8048], ["C", "2i", 0.2736, 0.699, 0.5479], ["C", "2i", 0.2888, 0.0791, 0.4875], ["C", "2i", 0.2975, 0.2922, 0.7355], ["C", "2i", 0.3934, 0.7966, 0.8938], ["C", "2i", 0.4507, 0.6952, 0.648], ["H", "2i", 0.0507, 0.0136, 0.252], ["H", "2i", 0.0711, 0.421, 0.7221], ["H", "2i", 0.1256, 0.8531, 0.8731], ["H", "2i", 0.2264, 0.7951, 0.144], ["H", "2i", 0.2566, 0.2273, 0.08], ["H", "2i", 0.2343, 0.6615, 0.4111], ["H", "2i", 0.3356, 0.5335, 0.1686], ["H", "2i", 0.3559, 0.9826, 0.4252], ["H", "2i", 0.3714, 0.3686, 0.8743], ["H", "2i", 0.4461, 0.8335, 0.032], ["H", "2i", 0.4492, 0.3451, 0.409], ["O", "2i", 0.1153, 0.2014, 0.0235], ["N", "2i", 0.3798, 0.1738, 0.6582], ["N", "2i", 0.4884, 0.256, 0.1817]], "relaxed_in": "r²SCAN+rVV10", "starting_structure": "a measured one from the Crystallography Open Database"}, "ground_state": {"method": "r²SCAN+rVV10", "program": "our DFT code", "energy_above_hull_meV_per_atom": 203, "magnetic_order": "none"}, "notes_on_the_results": {"notes": ["The remaining notes are on the crystal's structure and ground state.", "Its volume ends 6% smaller than in the measured structure from which it began. The calculation leaves out thermal and zero-point expansion."]}, "run_times": {"this_property": ["Our DFT code, r²SCAN+rVV10 single point with Bader charges (54 atoms, 96 k-points): 33 s on 16 vCPUs (AMD EPYC)."]}}